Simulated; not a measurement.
{"formula": "Pm2TbIn3Te6", "space_group": "C2/m", "property": "band gap", "method": {"name": "HSE06, without phonons or spin–orbit coupling", "program": "our DFT code", "known_error": "In our tests on six semiconductors with 4f electrons in the core, HSE06's gap was narrower than the measured one, mostly an edge of absorption, by 0.35 eV on average and by up to 0.6."}, "notes": ["Spin–orbit coupling, which is left out, may narrow or close this gap.", "In our tests on 257 tellurides, it took 0.2 eV off the gap in the median, and up to 0.6.", "Real 4f levels can lie within the gap, and absorb light below it.", "Coordinates of k are in the reciprocal axes of the conventional cell.", "The remaining notes are on the crystal's structure and ground state.", "Pm and Tb are calculated as trivalent, with their 4f electrons held in the core, so those moments and levels are left out. Their PAW files are pslibrary's, regenerated with an added f projector that was set by agreement with VASP.", "The ground state's values with spin–orbit coupling are our DFT code's without it, plus the changes that VASP finds in r²SCAN, since our DFT code can't add it with our PAW files that hold 4f electrons in the core."], "caution": "The crystal's structure or ground state is in some doubt; see the notes after the results.", "structure": {"cell": {"a": 7.671, "b": 13.283, "c": 8.42, "beta": 107.66}, "sites": [["Pm", "4g", 0, 0.3335, 0], ["Tb", "2a", 0, 0, 0], ["In", "2d", 0, 0.5, 0.5], ["In", "4h", 0, 0.168, 0.5], ["Te", "4i", 0.2523, 0, 0.7726], ["Te", "8j", 0.2391, 0.1641, 0.2256]], "relaxed_in": "r²SCAN+rVV10", "starting_structure": "a calculated one from the Alexandria database"}, "values": {"band_gap_eV": 0.12, "gap_type": "indirect", "valence_top_at": "zone-boundary point k = (0, 0, 0.5)", "conduction_bottom_at": "zone-boundary point k = (0.5, 0.5, −0.5)", "least_direct_gap_eV": 1.07, "least_direct_gap_at": "zone-boundary point k = (0, 0, 0.5)", "band_gap_with_spin_orbit_eV": null}, "ground_state": {"method": "r²SCAN+rVV10", "program": "our DFT code", "energy_above_hull_meV_per_atom": 31, "band_gap_eV": 0.0, "band_gap_with_spin_orbit_eV": 0.0, "magnetic_order_without_4f_moments": "none"}, "notes_on_the_results": {"notes": ["The gap with spin–orbit coupling isn't calculated, since our PAW files with 4f electrons in the core are only scalar-relativistic. The change that VASP finds in the ground state's gap can't stand in for it, since that gap is closed or may be inverted.", "The remaining notes are on the crystal's structure and ground state.", "The ground state's bands, in r²SCAN+rVV10, touch or overlap only slightly, and that functional can close a real gap."]}, "run_times": {"this_property": ["Our DFT code, HSE06 single point with band energies (12 atoms, 36 k-points, bands at 5 k-points): 1.8 min on 32 vCPUs (AMD EPYC)."]}}